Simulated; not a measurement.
{"formula": "Li4SnP6O18", "space_group": "P1", "property": "relaxed structure and formation energy", "method": {"name": "r²SCAN", "program": "dft", "known_error": "On oxides and halides in our tests, it missed measured formation enthalpies by 0.07 eV per atom and volumes by 1% on average. Its competing phases and elements may have used any of our builds. Put on one zero, their energies agreed within 0.13 meV per atom in nine of ten, but about one magnetic run in fifty ended in another state."}, "notes": ["The values with spin–orbit coupling rest on a further run, with no atom moved. All the others leave it out.", "The hull is built from a list of measured and predicted phases of these elements, in the same method. Most of those were relaxed by a learned potential and then loosely by DFT, which in a few left the potential's cell as it was.", "A label such as Li1 counts that element's sites, in the structure's order.", "The formation energy is relative to bcc Li, grey Sn, black P (measured enthalpies usually start from red P or else from white P, which lies higher) and O₂ molecules.", "The gap in r²SCAN is typically 20 to 30% too narrow, by our tests."], "structure": {"cell": {"a": 7.274, "b": 7.395, "c": 7.465, "alpha": 112.85, "beta": 106.28, "gamma": 98.64}, "sites": [["Li", "1a", 0, 0, 0], ["Li", "1a", 0.009, 0.3432, 0.3088], ["Li", "1a", 0.3902, 0.1253, 0.4263], ["Li", "1a", 0.712, 0.2567, 0.8611], ["Sn", "1a", 0.8043, 0.8052, 0.4584], ["P", "1a", 0.0862, 0.3006, 0.7434], ["P", "1a", 0.0884, 0.6388, 0.0997], ["P", "1a", 0.354, 0.4008, 0.1535], ["P", "1a", 0.342, 0.8614, 0.6794], ["P", "1a", 0.6118, 0.9839, 0.0948], ["P", "1a", 0.6128, 0.6287, 0.7547], ["O", "1a", 0.0668, 0.5268, 0.8568], ["O", "1a", 0.1005, 0.2646, 0.5397], ["O", "1a", 0.1114, 0.8595, 0.1622], ["O", "1a", 0.1191, 0.7919, 0.5837], ["O", "1a", 0.2158, 0.2609, 0.1917], ["O", "1a", 0.298, 0.3188, 0.9044], ["O", "1a", 0.302, 0.6165, 0.2129], ["O", "1a", 0.401, 0.9573, 0.928], ["O", "1a", 0.4078, 0.6534, 0.6281], ["O", "1a", 0.4621, 1.0031, 0.63], ["O", "1a", 0.5727, 0.4474, 0.2577], ["O", "1a", 0.587, 0.0323, 0.2957], ["O", "1a", 0.5907, 0.4102, 0.6983], ["O", "1a", 0.6258, 0.7496, 0.992], ["O", "1a", 0.7793, 0.1152, 0.0798], ["O", "1a", 0.7831, 0.7526, 0.732], ["O", "1a", 0.927, 0.1485, 0.7499], ["O", "1a", 0.9293, 0.5118, 0.1281]], "relaxed_in": "r²SCAN", "before_relaxation": {"source": "a calculated one from the Materials Project", "space_group": "P1", "cell": {"a": 7.304, "b": 7.494, "c": 7.586, "alpha": 113.77, "beta": 104.85, "gamma": 97.95}, "sites": [["Li", "1a", 0, 0, 0], ["Li", "1a", 0, 0.3611, 0.2907], ["Li", "1a", 0.3545, 0.1396, 0.3979], ["Li", "1a", 0.71, 0.2678, 0.8531], ["Sn", "1a", 0.7737, 0.8369, 0.4635], ["P", "1a", 0.0822, 0.3126, 0.7363], ["P", "1a", 0.0838, 0.649, 0.0976], ["P", "1a", 0.3469, 0.4056, 0.1385], ["P", "1a", 0.3582, 0.8657, 0.6673], ["P", "1a", 0.6105, 0.9875, 0.0811], ["P", "1a", 0.6141, 0.6261, 0.7467], ["O", "1a", 0.0643, 0.5399, 0.8551], ["O", "1a", 0.0993, 0.2768, 0.5342], ["O", "1a", 0.1084, 0.8705, 0.1622], ["O", "1a", 0.1424, 0.8271, 0.5712], ["O", "1a", 0.2115, 0.27, 0.1831], ["O", "1a", 0.2882, 0.3214, 0.8907], ["O", "1a", 0.2954, 0.623, 0.2028], ["O", "1a", 0.4085, 0.9674, 0.9149], ["O", "1a", 0.4086, 0.6488, 0.6237], ["O", "1a", 0.5049, 0.9866, 0.6196], ["O", "1a", 0.564, 0.4503, 0.2332], ["O", "1a", 0.5757, 0.0346, 0.2782], ["O", "1a", 0.5912, 0.4084, 0.6918], ["O", "1a", 0.626, 0.7525, 0.9834], ["O", "1a", 0.7823, 0.1175, 0.0721], ["O", "1a", 0.7849, 0.746, 0.7219], ["O", "1a", 0.9195, 0.1646, 0.742], ["O", "1a", 0.9252, 0.524, 0.1261]]}}, "values": {"formation_energy_eV_per_atom": -2.324, "energy_above_hull_meV_per_atom": 34, "cohesive_energy_eV_per_atom": 5.12, "band_gap_eV": 5.04, "gap_is_direct": false, "least_direct_gap_eV": 5.16, "density_g_per_cm3": 3.03, "volume_Å3_per_atom": 11.71, "magnetic_order": "none", "formation_energy_with_spin_orbit_eV_per_atom": -2.323, "band_gap_with_spin_orbit_eV": 4.97, "least_direct_gap_with_spin_orbit_eV": 5.08, "dimensions_of_bonding": 3, "is_polar": true, "nearest_neighbours_Å": {"P–O": 1.47, "Li–O": 1.97, "Sn–O": 2.25}, "neighbours": {"Li1": "5 O (4 at 1.97 to 2.09 and 1 at 2.49 Å) [distorted LiO₅ square pyramid]", "Li2": "4 O (1 at 1.97, 2 at 2.00 and 1 at 2.19 Å) [LiO₄, with angles of 85 to 164°]", "Li3": "6 O at 2.01 to 2.68 Å [LiO₆ octahedron, uneven bonds, angles 69 to 101°]", "Li4": "5 O at 2.08 to 2.24 Å [LiO₅ square pyramid]", "Sn": "5 O (4 at 2.25 to 2.50 and 1 at 2.85 Å) [1 more O at 3.05 Å]", "P1, P2, P3, P4, P5 and P6": "4 O at 1.47 to 1.63 Å", "O1, O6, O7, O8, O9 and O14": "2 P at 1.60 to 1.63 Å (124 to 127° apart)", "O2": "1 P at 1.48 Å and 2 Li at 2.00 and 2.68 Å", "O3": "1 P at 1.48 Å and 2 Li at 1.97 and 2.33 Å", "O4 and O11": "1 P at 1.48 to 1.49 Å and 1 Sn at 2.25 to 2.50 Å (P–O–Sn 123 to 159°)", "O5": "1 P at 1.50 Å and 3 Li (1 at 1.98, 1 at 2.00 and 1 at 2.49 Å)", "O10, O13 and O18": "1 P at 1.47 to 1.49 Å and 2 Li at 2.04 to 2.19 Å", "O12": "1 P at 1.47 Å, 1 Li at 2.01 Å and 1 Sn at 2.85 Å", "O15": "1 P at 1.50 Å and 3 Li (1 at 1.97, 1 at 2.05 and 1 at 2.24 Å)", "O16": "1 P at 1.52 Å, 1 Li at 2.09 Å and 1 Sn at 2.26 Å", "O17": "1 P at 1.51 Å, 2 Li at 2.09 and 2.49 Å and 1 Sn at 2.43 Å"}, "shortest_distances_of_other_pairs_Å": {"Li–Li": 2.66, "Li–Sn": 3.48}, "lowest_mixture_of_other_formulas": [{"formula": "LiPO3", "space_group": "P2/c", "share_of_atoms": 0.69, "formation_energy_eV_per_atom": -2.458}, {"formula": "SnP2O7", "space_group": "P-1", "share_of_atoms": 0.246, "formation_energy_eV_per_atom": -2.238, "structure_is_from": "the Materials Project"}, {"formula": "Sn2P2O7", "space_group": "P-1", "share_of_atoms": 0.054, "formation_energy_eV_per_atom": -2.061, "structure_is_from": "the Materials Project"}, {"formula": "P", "share_of_atoms": 0.01}], "energy_above_that_mixture_meV_per_atom": 34}, "notes_on_the_results": {"notes": ["DFT reaches this structure both by itself and after a learned potential has taken the relaxation's first steps. No distortion of lower symmetry was looked for, except any that an order of spins or orbitals brings, so the crystal may be unstable against one.", "Through its 4 to 6 O, each Li shares edges with 3 Li and 0 to 1 Sn, and corners with 0 to 1 Sn and 4 to 6 P. Through its 5 O, Sn shares an edge with 1 Li, and corners with 2 Li and 5 P. Through its 4 O, each P shares corners with 2 to 4 Li, 0 to 1 Sn and 2 P (P–O–P 124 to 127°).", "Another structure of this formula, one from the Materials Project in space group C2/c, lies 11 meV per atom above the crystal.", "No moments survive from a start with parallel spins.", "The band gap is indirect, from the zone-boundary point k = (0.5, −0.5, 0) to the zone-boundary point k = (0.5, 0, 0). The least direct gap lies at the zone-boundary point k = (0.5, 0.5, −0.5). Here k is in the reciprocal axes of the conventional cell."]}, "run_times": {"relaxation_and_ground_state": ["The learned potential PET-MAD, first guess at the structure, which DFT may not use (29 atoms): 20 s on 4 vCPUs (Intel Xeon).", "r²SCAN single point, 3 runs (29 atoms): from 16 s (36 k-points, spin-polarised) to 37 s (5×5×5 k-mesh) on 16 vCPUs (Intel Xeon), summing to 80 s.", "r²SCAN single point (29 atoms, 3×3×3 k-mesh): 35 s on 4 vCPUs (Intel Xeon).", "r²SCAN relaxation, 2 runs (29 atoms): 28 s (3×3×3 k-mesh, 10 steps) and 34 s (36 k-points, 8 steps) on 16 vCPUs (Intel Xeon).", "r²SCAN single point with band energies, 3 runs (29 atoms, 36 k-points): from 9 s (bands at 15 k-points) to 28 s (bands at 126 k-points) on 16 vCPUs, summing to 60 s.", "r²SCAN+SOC single point with band energies (29 atoms, 3×3×3 k-mesh, bands at 13 k-points): 23 s on 16 vCPUs (Intel Xeon).", "Together these used 64 vCPU-minutes."]}}